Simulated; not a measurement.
{"formula": "Na3Bi2ScO6", "space_group": "C2/m", "property": "relaxed structure and formation energy", "method": {"name": "r²SCAN", "program": "dft", "known_error": "On oxides and halides in our tests, it missed measured formation enthalpies by 0.07 eV per atom and volumes by 1% on average. Its competing phases and elements may have used any of our builds. Put on one zero, their energies agreed within 0.13 meV per atom in nine of ten, but about one magnetic run in fifty ended in another state."}, "notes": ["A learned potential took the relaxation's first steps, and DFT finished it. No distortion of lower symmetry was looked for, except any that an order of spins or orbitals brings, so the crystal may be unstable against one.", "The values with spin–orbit coupling rest on a further run, with no atom moved. All the others leave it out. In our tests on four compounds of Pb, formation energies lay 0.12 eV per atom below measured enthalpies on average without the coupling, and 0.03 below with it.", "The hull is built from a list of measured and predicted phases of these elements, in the same method. Most of those were relaxed by a learned potential and then loosely by DFT, which in a few left the potential's cell as it was.", "In our tests the cohesive energies of 22 transition metals missed by 0.4 eV per atom on average, and a compound carries its elements' errors in proportion.", "Without spin–orbit coupling, which lowers free atoms of Tl, Pb, Bi and Po, the cohesive energy is too high.", "A label such as Na1 counts that element's sites, in the structure's order.", "Our list of phases has no other structure of this formula, so none was compared.", "With spin–orbit coupling a gap in r²SCAN is usually too narrow, so it needn't be nearer the real one than the gap without."], "structure": {"cell": {"a": 5.898, "b": 10.259, "c": 5.852, "beta": 109.51}, "sites": [["Na", "2a", 0, 0, 0], ["Na", "4g", 0, 0.341, 0], ["Bi", "4h", 0, 0.167, 0.5], ["Sc", "2d", 0, 0.5, 0.5], ["O", "4i", 0.2663, 0, 0.7151], ["O", "8j", 0.225, 0.3486, 0.7211]], "relaxed_in": "r²SCAN", "before_relaxation": {"source": "a calculated one from the Alexandria database", "space_group": "C2/m", "cell": {"a": 5.948, "b": 10.335, "c": 5.952, "beta": 109.34}, "sites": [["Na", "2a", 0, 0, 0], ["Na", "4g", 0, 0.3411, 0], ["Bi", "4h", 0, 0.1671, 0.5], ["Sc", "2d", 0, 0.5, 0.5], ["O", "4i", 0.2663, 0, 0.7142], ["O", "8j", 0.2246, 0.3483, 0.7193]]}}, "values": {"formation_energy_eV_per_atom": -1.935, "energy_above_hull_meV_per_atom": 89, "cohesive_energy_eV_per_atom": 4.34, "band_gap_eV": 2.15, "gap_is_direct": true, "least_direct_gap_eV": 2.15, "density_g_per_cm3": 6.25, "volume_Å3_per_atom": 13.91, "magnetic_order": "none", "formation_energy_with_spin_orbit_eV_per_atom": -1.856, "band_gap_with_spin_orbit_eV": 1.84, "least_direct_gap_with_spin_orbit_eV": 1.84, "dimensions_of_bonding": 3, "is_polar": false, "nearest_neighbours_Å": {"Sc–O": 2.16, "Bi–O": 2.38, "Na–O": 2.41}, "neighbours": {"Na1": "6 O (4 at 2.44 and 2 at 2.64 Å) [NaO₆ octahedron, angles 79 to 101°]", "Na2": "6 O (2 at 2.41, 2 at 2.42 and 2 at 2.70 Å) [NaO₆ octahedron, uneven bonds, angles 80 to 97°]", "Bi": "6 O (2 at 2.38, 2 at 2.39 and 2 at 2.40 Å) [BiO₆ octahedron, angles 78 to 97°]", "Sc": "6 O (2 at 2.16 and 4 at 2.17 Å) [ScO₆ octahedron]", "O1": "1 Sc at 2.16 Å, 2 Bi at 2.38 Å and 3 Na (2 at 2.41 and 1 at 2.64 Å)", "O2": "1 Sc at 2.17 Å, 2 Bi at 2.39 and 2.40 Å and 3 Na (1 at 2.42, 1 at 2.44 and 1 at 2.70 Å)"}, "shortest_distances_of_other_pairs_Å": {"Na–Na": 3.26, "Na–Sc": 3.35, "Na–Bi": 3.39, "Bi–Bi": 3.41, "Bi–Sc": 3.41}, "lowest_mixture_of_other_formulas": [{"formula": "NaBiO2", "space_group": "C2/c", "share_of_atoms": 0.667, "formation_energy_eV_per_atom": -1.479, "structure_is_from": "the Materials Project"}, {"formula": "NaScO2", "space_group": "R-3m", "share_of_atoms": 0.333, "formation_energy_eV_per_atom": -3.114, "structure_is_from": "the Materials Project"}], "energy_above_that_mixture_meV_per_atom": 89}, "notes_on_the_results": {"notes": ["Through its 6 O, each Na shares edges with 6 Na, 4 Bi and 2 Sc, and corners with 4 Bi and 2 Sc. Through its 6 O, Bi shares edges with 6 Na, 3 Bi and 3 Sc, and corners with 6 Na. Through its 6 O, Sc shares edges with 6 Na and 6 Bi, and corners with 6 Na.", "The formation energy is relative to bcc Na, rhombohedral Bi, hcp Sc (ferromagnetic in r²SCAN, unlike the real metal; the moments lower that metal by about 40 meV per Sc atom) and O₂ molecules.", "No moments survive from a start with parallel spins.", "The band gap is direct, at the zone-boundary point k = (0, 0, 0.5). Here k is in the reciprocal axes of the conventional cell.", "Without spin–orbit coupling, a wide gap in r²SCAN of an oxide of Bi is typically within about 10% of the measured edge of absorption."]}, "run_times": {"relaxation_and_ground_state": ["The learned potential PET-MAD, first guess at the structure, which DFT may not use (12 atoms): 14 s on 4 vCPUs (Intel Xeon).", "r²SCAN single point, 3 runs (12 atoms): from 7 s (36 k-points) to 18 s (294 k-points) on 4 vCPUs (Intel Xeon), summing to 41 s.", "r²SCAN relaxation (12 atoms, 4×4×4 k-mesh, 5 steps): 18 s on 4 vCPUs (Intel Xeon).", "r²SCAN single point with band energies, 2 runs (12 atoms, 4×4×4 k-mesh): 8 s (bands at 5 k-points) and 15 s (bands at 94 k-points) on 4 vCPUs (Intel Xeon).", "r²SCAN+SOC single point with band energies, 2 runs (12 atoms, 36 k-points): 5 s (bands at 10 k-points) and 15 s (with a search for the band edges over many further k-points) on 16 vCPUs (Intel Xeon).", "Together these used 12 vCPU-minutes."]}}